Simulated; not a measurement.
{"material": "amorphous SiO₂/largely crystalline HfO₂ with an oxide layer of 75% Be and 25% Li", "family": "dipole layers between amorphous silica and largely crystalline hafnia", "design": {"dopant": "Li", "codopant": "Be", "share": 75}, "added_cations_1e14_per_cm2": {"Be": 5.44, "Li": 1.81}, "method": "Learned potentials made this structure. NEP89 quenched the two films, and PET-MAD relaxed them, and then, with every mass set to 25 u, melted the middle of the stack at 5000 K, held it at 3200 K for 4.5 ps, cooled it to 1400 K in 9 ps and then to 100 K, and relaxed it. r²SCAN at 500 eV (PAW, Γ point, dipole correction) then relaxed it for up to 12 steps, towards 0.12 eV/Å. Atoms tagged 0 stayed where the potentials put them, and those tagged 2 moved as one body. The undoped stacks' and crystalline oxides' values were calculated beforehand in the DFT code, with the same PAW files. A threshold shift is the vacuum step of a blank, which is the same stack with a layer of HfO₂, less this stack's.", "check_against_measurements": "This method missed its check: for six elements, differences between mean shifts were 0.32 V off, where 0.25 was allowed and predicting no change gives 0.44. That supports a large change's direction, and not its size. The other quantities are unchecked. No measured shift was compared for Be. No measured shift was compared for Li.", "limits": "There is no silicon channel, gate metal or fixed charge, and the layer was put at the interface by hand. The potentials have no explicit long-range electrostatics. PET-MAD's energies favour large dipoles more than r²SCAN's do, so it probably exaggerates differences between layers. The slab's free faces can set its gap. The melt's height is fixed by an assumed volume for each oxide, which the added thickness mostly repeats.", "note": "This is one small glass. Its step scatters from glass to glass by 0.6 to 1.2 V, depending on the layer, so only the mean of many is a prediction. A state's shares are as the DFT code divides it among the atoms, and another division would give other shares.", "zero_of_the_shifts": "The blank only adds HfO₂ to HfO₂, which should shift nothing, yet its vacuum step lies 0.26 ± 0.05 V from that of the stack with no layer, for an unknown cause. So the zero of these shifts is unsure by about that much, and those from the blank were mostly more negative than the measured ones. This layer's mean shift is negative from the blank and positive from the stack with no layer, so the calculation doesn't show which way it moves a threshold.", "threshold_shift_of_all_cells_V": {"mean": -0.21, "standard_error": 0.079, "cells": 128, "mean_from_the_stack_with_no_layer": 0.055}, "r2SCAN": {"vacuum_step_hafnia_less_silica_eV": -0.23, "slab_gap_eV": 4.082, "highest_filled_state_shares": {"O": 0.94, "Si": 0.0, "Hf": 0.04, "Be": 0.02, "Li": 0.0}, "lowest_empty_state_shares": {"O": 0.44, "Si": 0.0, "Hf": 0.56, "Be": 0.0, "Li": 0.0}, "threshold_shift_V": -0.686, "largest_force_left_eV_per_angstrom": 0.085, "dopants": {"Be": {"effective_coordination_number": 2.94, "oxygen_bond_angstrom": 1.571, "share_of_its_oxygens_on_Si": 0.62, "share_of_its_oxygens_on_Hf": 0.46}, "Li": {"effective_coordination_number": 3.38, "oxygen_bond_angstrom": 2.078, "share_of_its_oxygens_on_Si": 0.75, "share_of_its_oxygens_on_Hf": 0.38}}, "Si_O_Si_bridges": 41, "oxygens_on_one_Si": 14, "O_O_bonds": 0}, "structure_from_the_learned_potentials": {"cell_angstrom": [10.5, 10.5, 28.0], "elements": "O O O O O O O O O O Si O O Si O Si O Si Si Si O O Si O Si Si O O O O O O O O O Si Si Si Si O O O O Si Si Si Si O O O O O O Si O Si Si Si O Si Si O O O Si O O O O O O O O O Hf O O Hf O O O O Hf Hf O Hf Hf O O O O O O O Hf Hf Hf O O O Hf O O O O Hf O O O O O Hf Hf O O O O Hf O O O Hf Hf O O Hf Hf O O O Hf O Hf O O Hf Hf O Hf O Hf O O O Be Be O Be O O O O Be Li Be Be Li O O", "tags": "111111010110011001101100110001111110100000001100101011010100010101000000212212122222111121121111122112211112221212222211212122112222211111212211111111111111111", "positions_angstrom": [[3.668, 4.026, 14.407], [4.462, 5.028, 17.216], [9.325, 10.205, 11.056], [1.235, 0.392, 10.153], [10.382, 5.248, 11.097], [2.926, 7.975, 18.92], [4.453, 9.65, 6.946], [9.565, 10.254, 13.808], [8.537, 1.467, 6.497], [8.274, 6.76, 10.839], [5.276, 7.456, 13.917], [7.376, 3.233, 5.184], [0.946, 4.693, 7.186], [4.123, 0.478, 11.582], [5.467, 0.159, 10.718], [6.876, 3.673, 9.107], [5.668, 2.308, 6.709], [5.996, 0.12, 13.761], [1.7, 1.966, 10.449], [7.638, 4.477, 6.225], [7.784, 4.413, 10.214], [6.959, 2.097, 9.574], [7.037, 1.801, 5.969], [3.736, 7.984, 9.005], [2.648, 8.492, 12.629], [10.263, 10.299, 9.762], [4.227, 7.091, 6.598], [0.634, 2.072, 6.777], [2.06, 8.692, 7.079], [10.444, 7.827, 15.64], [3.814, 7.415, 13.08], [1.995, 5.131, 12.426], [0.874, 2.727, 11.564], [3.212, 1.689, 11.029], [1.891, 5.994, 14.964], [10.15, 5.696, 7.21], [7.134, 7.448, 11.738], [1.544, 3.213, 7.515], [5.978, 0.838, 9.356], [6.539, 0.26, 5.592], [0.088, 8.867, 8.911], [5.784, 6.479, 8.574], [7.687, 3.846, 7.723], [4.573, 2.698, 7.835], [5.915, 1.366, 16.621], [4.881, 7.04, 9.809], [0.469, 8.68, 7.329], [9.09, 5.178, 6.084], [5.928, 7.895, 10.714], [5.279, 3.87, 8.75], [7.254, 0.416, 12.777], [10.352, 9.984, 6.554], [1.826, 7.479, 11.603], [8.62, 10.029, 12.553], [9.738, 0.863, 8.684], [0.289, 6.372, 14.855], [5.798, 6.813, 6.967], [9.02, 5.493, 10.22], [4.536, 1.378, 8.791], [9.944, 0.983, 7.084], [3.575, 8.362, 7.416], [7.979, 8.56, 12.495], [6.461, 5.6, 6.138], [3.275, 9.572, 11.561], [6.073, 9.755, 6.809], [5.648, 9.037, 14.048], [9.519, 5.755, 8.703], [6.605, 8.215, 6.657], [3.15, 3.108, 7.174], [6.627, 10.364, 8.224], [1.504, 2.949, 9.103], [10.481, 7.232, 6.812], [4.627, 1.516, 20.999], [10.122, 6.01, 19.255], [1.124, 8.237, 22.388], [1.122, 9.491, 20.805], [6.312, 0.916, 15.106], [6.373, 5.652, 21.288], [6.399, 10.337, 19.19], [1.127, 6.765, 21.0], [6.373, 4.277, 22.758], [8.12, 9.493, 20.805], [9.874, 5.654, 21.288], [4.626, 2.985, 22.39], [6.635, 5.521, 19.232], [1.293, 0.917, 18.202], [8.254, 10.256, 18.268], [9.891, 0.623, 19.085], [8.124, 6.768, 20.998], [4.915, 2.679, 16.528], [5.888, 2.872, 19.061], [1.127, 4.239, 20.808], [5.04, 6.538, 15.232], [7.366, 1.639, 17.366], [0.948, 7.773, 18.959], [7.139, 6.894, 17.639], [1.418, 9.338, 15.718], [2.876, 1.838, 22.816], [2.874, 4.278, 22.766], [8.376, 8.268, 18.369], [7.591, 3.753, 18.794], [9.869, 1.839, 22.815], [2.876, 7.089, 22.816], [9.98, 5.11, 15.476], [1.704, 0.765, 16.28], [8.706, 3.661, 15.797], [1.41, 6.342, 17.567], [6.374, 9.529, 22.764], [8.124, 1.52, 20.99], [4.624, 6.767, 20.997], [3.041, 8.463, 16.236], [9.872, 0.403, 21.289], [4.584, 9.522, 18.668], [6.373, 7.086, 22.815], [9.874, 7.088, 22.814], [4.63, 9.492, 20.803], [4.621, 4.24, 20.807], [2.874, 0.403, 21.288], [2.178, 2.871, 18.289], [8.87, 9.948, 16.305], [1.123, 1.515, 21.005], [4.135, 3.681, 18.66], [4.626, 8.237, 22.388], [9.664, 3.553, 18.018], [2.874, 9.53, 22.757], [8.124, 2.987, 22.384], [3.446, 6.819, 17.25], [9.433, 1.956, 15.361], [8.124, 4.245, 20.802], [6.379, 1.836, 22.813], [8.123, 8.237, 22.389], [9.872, 4.28, 22.76], [6.376, 0.4, 21.288], [7.043, 3.802, 14.687], [10.369, 6.645, 13.345], [0.856, 4.569, 18.551], [5.334, 4.437, 15.386], [5.295, 7.75, 17.877], [1.124, 2.988, 22.392], [2.882, 5.241, 19.217], [2.875, 5.65, 21.293], [9.869, 9.53, 22.76], [7.392, 4.769, 17.06], [2.92, 0.281, 19.142], [2.547, 4.996, 13.983], [8.934, 8.394, 15.896], [7.768, 7.431, 15.899], [0.677, 6.352, 12.14], [4.633, 0.759, 13.095], [0.806, 9.348, 17.798], [4.028, 6.012, 10.655], [1.891, 9.248, 13.777], [0.913, 4.205, 11.682], [3.213, 2.264, 15.32], [2.963, 6.179, 11.7], [9.187, 0.497, 15.131], [2.217, 8.789, 10.065], [6.336, 6.679, 12.944], [4.936, 0.193, 17.131]]}, "structure_after_r2SCAN": {"cell_angstrom": [10.5, 10.5, 28.0], "elements": "O O O O O O O O O O Si O O Si O Si O Si Si Si O O Si O Si Si O O O O O O O O O Si Si Si Si O O O O Si Si Si Si O O O O O O Si O Si Si Si O Si Si O O O Si O O O O O O O O O Hf O O Hf O O O O Hf Hf O Hf Hf O O O O O O O Hf Hf Hf O O O Hf O O O O Hf O O O O O Hf Hf O O O O Hf O O O Hf Hf O O Hf Hf O O O Hf O Hf O O Hf Hf O Hf O Hf O O O Be Be O Be O O O O Be Li Be Be Li O O", "tags": "111111010110011001101100110001111110100000001100101011010100010101000000212212122222111121121111122112211112221212222211212122112222211111212211111111111111111", "positions_angstrom": [[3.495, 4.139, 14.318], [4.042, 5.131, 17.064], [9.333, 10.219, 11.075], [1.224, 0.4, 10.148], [10.347, 5.238, 11.082], [2.528, 8.11, 18.703], [4.453, 9.65, 6.946], [9.538, 10.331, 13.853], [8.537, 1.467, 6.497], [8.256, 6.782, 10.831], [5.216, 7.502, 13.871], [7.376, 3.233, 5.184], [0.946, 4.693, 7.186], [4.101, 0.481, 11.531], [5.467, 0.15, 10.703], [6.876, 3.673, 9.107], [5.668, 2.308, 6.709], [5.936, 0.154, 13.706], [1.685, 1.973, 10.447], [7.638, 4.477, 6.225], [7.767, 4.427, 10.21], [6.964, 2.095, 9.566], [7.037, 1.801, 5.969], [3.736, 7.984, 9.005], [2.58, 8.531, 12.555], [10.256, 10.3, 9.77], [4.227, 7.091, 6.598], [0.634, 2.072, 6.777], [2.06, 8.692, 7.079], [10.17, 7.922, 15.519], [3.729, 7.458, 13.056], [1.92, 5.194, 12.397], [0.86, 2.729, 11.566], [3.205, 1.704, 10.981], [1.768, 6.13, 14.975], [10.15, 5.696, 7.21], [7.121, 7.479, 11.736], [1.544, 3.213, 7.515], [5.978, 0.838, 9.356], [6.539, 0.26, 5.592], [0.088, 8.867, 8.911], [5.784, 6.479, 8.574], [7.687, 3.846, 7.723], [4.573, 2.698, 7.835], [5.607, 1.422, 16.5], [4.883, 7.052, 9.81], [0.469, 8.68, 7.329], [9.09, 5.178, 6.084], [5.933, 7.931, 10.687], [5.279, 3.87, 8.75], [7.244, 0.443, 12.774], [10.352, 9.984, 6.554], [1.794, 7.493, 11.515], [8.61, 10.056, 12.572], [9.738, 0.863, 8.684], [0.128, 6.47, 14.824], [5.798, 6.813, 6.967], [8.993, 5.509, 10.216], [4.536, 1.378, 8.791], [9.944, 0.983, 7.084], [3.575, 8.362, 7.416], [7.977, 8.583, 12.498], [6.461, 5.6, 6.138], [3.268, 9.571, 11.484], [6.073, 9.755, 6.809], [5.582, 9.077, 13.958], [9.519, 5.755, 8.703], [6.605, 8.215, 6.657], [3.15, 3.108, 7.174], [6.627, 10.364, 8.224], [1.504, 2.949, 9.103], [10.481, 7.232, 6.812], [4.192, 1.71, 20.828], [9.716, 6.188, 19.083], [0.689, 8.432, 22.218], [0.687, 9.686, 20.635], [6.196, 0.938, 15.058], [5.938, 5.847, 21.118], [5.938, 10.487, 19.047], [0.692, 6.96, 20.83], [5.938, 4.472, 22.588], [7.685, 9.688, 20.635], [9.439, 5.849, 21.118], [4.191, 3.18, 22.22], [6.244, 5.72, 19.03], [0.876, 1.059, 18.015], [7.815, 10.354, 18.187], [9.481, 0.744, 18.935], [7.688, 6.963, 20.828], [4.649, 2.734, 16.311], [5.45, 3.06, 18.894], [0.692, 4.434, 20.638], [4.925, 6.619, 15.196], [7.0, 1.715, 17.323], [0.579, 7.944, 18.777], [6.622, 7.016, 17.358], [1.013, 9.556, 15.46], [2.441, 2.032, 22.646], [2.438, 4.473, 22.596], [7.787, 8.37, 18.19], [7.151, 3.928, 18.641], [9.434, 2.034, 22.645], [2.441, 7.284, 22.646], [9.846, 5.177, 15.425], [1.36, 0.942, 16.099], [8.445, 3.797, 15.692], [0.998, 6.498, 17.393], [5.938, 9.724, 22.593], [7.689, 1.715, 20.82], [4.189, 6.962, 20.826], [2.608, 8.633, 16.021], [9.436, 0.598, 21.119], [4.147, 9.655, 18.493], [5.938, 7.281, 22.645], [9.439, 7.283, 22.644], [4.195, 9.687, 20.633], [4.186, 4.435, 20.637], [2.438, 0.598, 21.118], [1.73, 3.044, 18.097], [8.549, 10.023, 16.215], [0.688, 1.71, 20.835], [3.677, 3.868, 18.545], [4.19, 8.432, 22.218], [9.194, 3.733, 17.855], [2.439, 9.725, 22.587], [7.689, 3.182, 22.214], [3.009, 6.947, 16.956], [9.136, 2.069, 15.319], [7.689, 4.44, 20.632], [5.944, 2.031, 22.643], [7.688, 8.432, 22.219], [9.437, 4.475, 22.589], [5.941, 0.595, 21.117], [6.841, 3.876, 14.489], [10.324, 6.691, 13.276], [0.427, 4.752, 18.365], [5.17, 4.483, 15.315], [4.829, 7.915, 17.626], [0.689, 3.183, 22.222], [2.418, 5.397, 19.068], [2.44, 5.845, 21.123], [9.434, 9.725, 22.59], [6.906, 4.842, 16.827], [2.508, 0.46, 18.958], [2.418, 5.123, 13.958], [8.648, 8.467, 15.811], [7.505, 7.5, 15.691], [0.655, 6.366, 12.097], [4.59, 0.794, 13.03], [0.435, 9.514, 17.597], [4.031, 6.022, 10.657], [1.707, 9.332, 13.575], [0.873, 4.21, 11.685], [2.906, 2.373, 15.326], [2.931, 6.212, 11.664], [8.905, 0.603, 15.122], [2.198, 8.774, 10.018], [6.276, 6.714, 12.905], [4.562, 0.272, 16.921]]}, "run_times": ["melt and quench of 2 cells with the learned potential PET-MAD, 64 runs (159 atoms): 2,230 to 5,603 s each on 4 vCPUs (AMD EPYC, Intel Xeon).", "r²SCAN relaxation, 128 runs (159 atoms): 107 to 1,411 s each on 16 vCPUs (AMD EPYC, Intel Xeon).", "HSE06 single point, 4 runs (159 atoms): 487 to 757 s each on 16 vCPUs (AMD EPYC, Intel Xeon)."]}